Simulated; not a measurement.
{"subject": "Diffusion of W in place of Ni, with one Ni vacancy, along the (101) twin boundary of NiSi (MnP type)", "series": ["Vacancies, alone or with a guest, diffusing along the (101) twin boundary of NiSi (MnP type), in which the moving element changes", "Diffusion of W in place of Ni, with one Ni vacancy, along grain boundaries of NiSi (MnP type), in which the boundary changes"], "method": "Plane-wave PAW r²SCAN, at a cutoff of 480 eV, with no spin–orbit coupling, zero-point energy, tunnelling or entropy. The periodic cell has 224 sites and one defect, 10.1 Å from its images. Its size is fixed, as are the atoms at its second boundary, 13.3 Å away. The perfect crystal's cell has 96 sites, and meshes that are about as dense. A learned potential proposed the defect's forms and the hops between them, some of several atoms at once, within about 4.5 Å of the boundary. An optimiser of ours then relaxed on r²SCAN's forces the forms that might be lowest, and the forms and saddles of the lowest routes, aiming at 0.03 eV/Å, on 4 k-points and with a Gaussian smearing of 0.25 eV. Those runs had no spin. It passed by those of the host's hops that the potential, corrected by the case's DFT results, put about 0.3 eV or more under their route's top. For some lesser hop it found only a path that stays under the route's top, and no saddle. Hops in which atoms pass from site to site in a ring round the cell, or that take an antisite about half its width from the rest of the defect, were left out. Each relaxed hop was traced from end to end, in steps that move no atom by more than about 1 Å, so a short one may have no points but its ends and its top. No frequencies were calculated. Each energy is a single point on 21 k-points, with a search for lower electronic states, extrapolated from a smearing of 0.15 eV. There the program solves a few k-points and interpolates to the rest, and the search's trials take a coarser mesh. The other methods are such single points on r²SCAN's deciding structures, on 21 k-points, scaled to their own volume of NiSi: PBEsol (360 eV, lengths × 0.9978) and RPBE (360 eV, lengths × 1.0162). Lengths, charges and moments are r²SCAN's. A route is a chain of hops that carries W on without end, at least partly along the named direction, and its migration barrier is its highest point over that defect's lowest form. A guest and its vacancy or extra atom travel together, within about half the cell's width, so routes on which they part are left out. Of the host's atoms only Ni was sent from site to site, so forms and routes with antisites weren't sought, though any that turned up count. They could raise or lower the barrier. Each migration barrier counts from the lowest state in its own cell, so where the boundary binds the mover it can have a higher one than the crystal and still carry more.", "known_errors": "In random cases without a gap, a second search, twice as hard and on another potential, changed the easiest direction's value by 0.03 eV on average (2% of the mean value), and by over 0.1 eV in 4 of 32, and the other direction's by 0.02 eV on average (1% of the mean value), and by over 0.1 eV in 3 of 32. In tests, mostly of metals' grain boundaries, a new search in a cell of about twice the area changed the easiest direction's value by 0.15 eV on average (8% of the mean value), and by over 0.1 eV in 7 of 12, and the other direction's by 0.13 eV on average (6% of the mean value), and by over 0.1 eV in 3 of 11. One ordered boundary or interface at 0 K isn't a real one, which is more disordered and has many routes. ", "lab_check": "Too few measurements could be compared to pass or fail our migration barriers in conducting compounds. The mean error of r²SCAN was 1.56 eV for 3 loosely measured activation energies of guests in films of TiN (205% of their size, with all of ours too high). Such measurements disagree widely, and a film may have open gaps between its grains.", "clean_boundary": {"method": "r²SCAN", "crystal": "MnP type", "disorientation_deg": 85.01, "energy_J_m2": 0.573, "excess_volume_A": 0.15, "roomiest_hole_radius_A": 2.06, "roomiest_hole_radius_in_the_bulk_A": 1.93, "repeat_in_coincidence_cells": 2, "found_by": "A search of 978 trials on interatomic potentials, ranked by the learned PET-MAD, varied the grains' slide, the boundary's number of atoms and its repeat, at the crystal's composition. r²SCAN relaxed the lowest candidates, and this is the lowest of those that ended soundly, or the simplest that ties with it."}, "doubts": ["At the boundary a lone Ni vacancy's lowest route passes through antisites in r²SCAN. Those weren't sought systematically beside the guest, so the guest's barrier may be too high, and its values don't compare with that vacancy's."], "in_the_perfect_crystal": [{"defect": "W in place of Ni, with one Ni vacancy", "searched": {"PET-MAD": {"starts": 44, "forms": 28, "paths": 78}, "r²SCAN": {"forms": 10, "paths": 2, "further_tops_looked_at": 2}}, "forms": [{"form": "A", "W": {"neighbours_A": {"Si": [2.37, 2.42, 2.45, 2.46, 2.49, 2.52], "Ni": [2.66, 2.74, 2.79]}, "next_atom_beyond_those_A": 3.02, "Voronoi_volume_A3": 13.4, "from_the_nearest_Ni_site_A": 0.24, "Bader_charge_e": 0.11}, "emptiest_Ni_site_before_it_was_emptied": {"neighbours_A": {"Si": [2.26, 2.31, 2.31, 2.36, 2.39, 2.39], "Ni": [2.64, 2.64, 2.69, 2.69]}, "next_atom_beyond_those_A": 3.34, "Voronoi_volume_A3": 11.5}, "nearest_atom_to_that_site_now_A": 2.05, "W_to_that_A": 2.48, "over_the_lowest_form_eV": {"r²SCAN": 0.0}}, {"form": "B", "W": {"neighbours_A": {"Si": [2.36, 2.46, 2.46, 2.47, 2.48, 2.5], "Ni": [2.66, 2.68, 2.7, 2.8]}, "next_atom_beyond_those_A": 3.18, "Voronoi_volume_A3": 12.8, "from_the_nearest_Ni_site_A": 0.19, "Bader_charge_e": 0.17}, "emptiest_Ni_site_before_it_was_emptied": {"neighbours_A": {"Si": [2.26, 2.31, 2.31, 2.36, 2.39, 2.39], "Ni": [2.64, 2.64, 2.69, 2.69]}, "next_atom_beyond_those_A": 3.34, "Voronoi_volume_A3": 11.5}, "nearest_atom_to_that_site_now_A": 2.08, "W_to_that_A": 3.9, "over_the_lowest_form_eV": {"r²SCAN": 0.02}}, {"form": "C", "W": {"neighbours_A": {"Si": [2.37, 2.45, 2.46, 2.46, 2.48, 2.53], "Ni": [2.68, 2.72, 2.72, 2.76]}, "next_atom_beyond_those_A": 3.19, "Voronoi_volume_A3": 12.9, "from_the_nearest_Ni_site_A": 0.13, "Bader_charge_e": 0.15}, "emptiest_Ni_site_before_it_was_emptied": {"neighbours_A": {"Si": [2.26, 2.31, 2.31, 2.36, 2.39, 2.39], "Ni": [2.64, 2.64, 2.69, 2.69]}, "next_atom_beyond_those_A": 3.34, "Voronoi_volume_A3": 11.5}, "nearest_atom_to_that_site_now_A": 2.03, "W_to_that_A": 4.28, "over_the_lowest_form_eV": {"r²SCAN": 0.04}}], "main_hops": [{"hop": 1, "between_forms": ["A", "one that isn't listed"], "atoms_that_move_A": [["Ni", 2.11]], "Ni_at_the_top": {"neighbours_A": {"Si": [2.08, 2.13, 2.18]}, "next_atom_beyond_those_A": 2.43, "Voronoi_volume_A3": 12.6, "Bader_charge_e": -0.78}, "top_over_the_lowest_form_eV": {"r²SCAN": 2.09}}, {"hop": 2, "between_forms": ["A", "A"], "atoms_that_move_A": [["W", 2.27]], "W_at_the_top": {"neighbours_A": {"Si": [2.35, 2.35, 2.58, 2.58, 2.85, 2.85], "Ni": [2.8, 2.8]}, "next_atom_beyond_those_A": 3.1, "Voronoi_volume_A3": 15.3, "Bader_charge_e": 0.21}, "top_over_its_two_ends_eV": {"r²SCAN": [2.2, 2.2]}, "top_over_the_lowest_form_eV": {"r²SCAN": 2.2}}], "lowest_route_in_any_direction": {"hops_in_a_repeat": 6, "repeat_A": 3.35, "highest_hop": 2, "migration_barrier_eV": {"r²SCAN": 2.2, "PBEsol": 2.03, "RPBE": 1.97}}}], "at_the_boundary": [{"defect": "W in place of Ni, with one Ni vacancy", "searched": {"PET-MAD": {"starts": 212, "forms": 337, "paths": 631}, "r²SCAN": {"forms": 63, "paths": 35, "further_tops_looked_at": 25}}, "forms": [{"form": "A", "W": {"height_A": 1.3, "neighbours_A": {"Si": [2.51, 2.51, 2.52, 2.55, 2.58, 2.63, 2.84], "Ni": [2.64, 2.73, 2.95]}, "next_atom_beyond_those_A": 3.17, "Voronoi_volume_A3": 14.2, "from_the_nearest_Ni_site_A": 0.49, "Bader_charge_e": 0.35}, "emptiest_Ni_site_before_it_was_emptied": {"height_A": 0.34, "neighbours_A": {"Si": [2.26, 2.31, 2.32, 2.38, 2.42], "Ni": [2.54, 2.58, 2.65, 2.78, 2.82]}, "next_atom_beyond_those_A": 3.23, "Voronoi_volume_A3": 12.2}, "nearest_atom_to_that_site_now_A": 1.93, "W_to_that_A": 3.5, "over_the_lowest_form_eV": {"r²SCAN": 0.0}}, {"form": "B", "W": {"height_A": 0.12, "neighbours_A": {"Si": [2.37, 2.48, 2.49, 2.58, 2.73, 2.97], "Ni": [2.73, 2.77, 2.82, 2.92, 2.96]}, "next_atom_beyond_those_A": 3.06, "Voronoi_volume_A3": 14.9, "from_the_nearest_Ni_site_A": 0.45, "Bader_charge_e": 0.43}, "emptiest_Ni_site_before_it_was_emptied": {"height_A": 0.34, "neighbours_A": {"Si": [2.26, 2.31, 2.32, 2.38, 2.42], "Ni": [2.54, 2.58, 2.65, 2.78, 2.82]}, "next_atom_beyond_those_A": 3.23, "Voronoi_volume_A3": 12.2}, "nearest_atom_to_that_site_now_A": 2.04, "W_to_that_A": 3.79, "host_atoms_well_off_their_sites": 1, "over_the_lowest_form_eV": {"r²SCAN": 0.05}}, {"form": "C", "W": {"height_A": 0.13, "neighbours_A": {"Si": [2.38, 2.48, 2.49, 2.58, 2.73, 2.97], "Ni": [2.73, 2.77, 2.82, 2.92, 2.97]}, "next_atom_beyond_those_A": 3.06, "Voronoi_volume_A3": 14.9, "from_the_nearest_Ni_site_A": 0.6, "Bader_charge_e": 0.43}, "emptiest_Ni_site_before_it_was_emptied": {"height_A": 0.34, "neighbours_A": {"Si": [2.26, 2.31, 2.32, 2.38, 2.42], "Ni": [2.54, 2.58, 2.65, 2.78, 2.82]}, "next_atom_beyond_those_A": 3.23, "Voronoi_volume_A3": 12.2}, "nearest_atom_to_that_site_now_A": 2.04, "W_to_that_A": 3.26, "host_atoms_well_off_their_sites": 2, "over_the_lowest_form_eV": {"r²SCAN": 0.07}}, {"form": "D", "W": {"height_A": 0.1, "neighbours_A": {"Si": [2.44, 2.57, 2.61, 2.75, 2.86, 3.05], "Ni": [2.54, 2.69, 2.72, 2.81, 2.85]}, "next_atom_beyond_those_A": 3.18, "Voronoi_volume_A3": 15.1, "from_the_nearest_Ni_site_A": 1.49, "Bader_charge_e": 0.59}, "emptiest_Ni_site_before_it_was_emptied": {"height_A": 0.34, "neighbours_A": {"Si": [2.26, 2.31, 2.32, 2.38, 2.42], "Ni": [2.54, 2.58, 2.65, 2.78, 2.82]}, "next_atom_beyond_those_A": 3.23, "Voronoi_volume_A3": 12.2}, "nearest_atom_to_that_site_now_A": 1.96, "W_to_that_A": 3.65, "host_atoms_well_off_their_sites": 2, "over_the_lowest_form_eV": {"r²SCAN": 0.19}}, {"form": "E", "W": {"height_A": 0.17, "neighbours_A": {"Si": [2.38, 2.46, 2.52, 2.59, 2.67, 2.94], "Ni": [2.7, 2.73, 2.8, 2.86, 3.01]}, "next_atom_beyond_those_A": 3.17, "Voronoi_volume_A3": 14.5, "from_the_nearest_Ni_site_A": 0.47, "Bader_charge_e": 0.43}, "emptiest_Ni_site_before_it_was_emptied": {"height_A": 1.91, "neighbours_A": {"Si": [2.24, 2.25, 2.29, 2.29, 2.35, 2.35], "Ni": [2.54, 2.54, 2.55]}, "next_atom_beyond_those_A": 3.35, "Voronoi_volume_A3": 10.8}, "nearest_atom_to_that_site_now_A": 2.11, "W_to_that_A": 3.43, "host_atoms_well_off_their_sites": 1, "over_the_lowest_form_eV": {"r²SCAN": 0.51}}, {"form": "F", "W": {"height_A": 0.17, "neighbours_A": {"Si": [2.4, 2.43, 2.49, 2.58, 2.81], "Ni": [2.44, 2.68, 2.71, 2.78, 2.79, 2.91, 3.05]}, "next_atom_beyond_those_A": 3.43, "Voronoi_volume_A3": 13.7, "from_the_nearest_Ni_site_A": 0.84, "Bader_charge_e": 0.49}, "emptiest_Ni_site_before_it_was_emptied": {"height_A": 1.91, "neighbours_A": {"Si": [2.24, 2.25, 2.29, 2.29, 2.35, 2.35], "Ni": [2.54, 2.54, 2.55]}, "next_atom_beyond_those_A": 3.35, "Voronoi_volume_A3": 10.8}, "nearest_atom_to_that_site_now_A": 2.15, "W_to_that_A": 3.6, "host_atoms_well_off_their_sites": 2, "over_the_lowest_form_eV": {"r²SCAN": 0.6}}, {"form": "G", "W": {"height_A": 0.15, "neighbours_A": {"Si": [2.44, 2.47, 2.5, 2.68, 2.77, 3.07], "Ni": [2.62, 2.66, 2.69, 2.95]}, "next_atom_beyond_those_A": 3.36, "Voronoi_volume_A3": 14.9, "from_the_nearest_Ni_site_A": 1.18, "Bader_charge_e": 0.41}, "emptiest_Ni_site_before_it_was_emptied": {"height_A": 1.7, "neighbours_A": {"Si": [2.25, 2.3, 2.32, 2.34, 2.35, 2.36], "Ni": [2.58, 2.65, 2.66]}, "next_atom_beyond_those_A": 3.09, "Voronoi_volume_A3": 11.7}, "nearest_atom_to_that_site_now_A": 1.82, "W_to_that_A": 2.64, "host_atoms_well_off_their_sites": 1, "over_the_lowest_form_eV": {"r²SCAN": 0.72}}, {"form": "H", "W": {"height_A": 1.19, "neighbours_A": {"Si": [2.46, 2.46, 2.46, 2.49, 2.59, 2.62, 2.75], "Ni": [2.67, 2.85, 3.07]}, "next_atom_beyond_those_A": 3.2, "Voronoi_volume_A3": 14.5, "from_the_nearest_Ni_site_A": 0.67, "Bader_charge_e": 0.2}, "emptiest_Ni_site_before_it_was_emptied": {"height_A": 0.34, "neighbours_A": {"Si": [2.26, 2.31, 2.32, 2.38, 2.42], "Ni": [2.54, 2.58, 2.65, 2.78, 2.82]}, "next_atom_beyond_those_A": 3.23, "Voronoi_volume_A3": 12.2}, "nearest_atom_to_that_site_now_A": 1.6, "W_to_that_A": 2.31, "host_atoms_well_off_their_sites": 2, "over_the_lowest_form_eV": {"r²SCAN": 1.17}}, {"form": "I", "W": {"height_A": 1.53, "neighbours_A": {"Si": [2.38, 2.46, 2.46, 2.47, 2.48, 2.56], "Ni": [2.61, 2.65, 2.84, 2.86, 2.91]}, "next_atom_beyond_those_A": 3.53, "Voronoi_volume_A3": 13.0, "from_the_nearest_Ni_site_A": 0.5, "Bader_charge_e": 0.19}, "emptiest_Ni_site_before_it_was_emptied": {"height_A": 1.91, "neighbours_A": {"Si": [2.24, 2.25, 2.29, 2.29, 2.35, 2.35], "Ni": [2.54, 2.54, 2.55]}, "next_atom_beyond_those_A": 3.35, "Voronoi_volume_A3": 10.8}, "nearest_atom_to_that_site_now_A": 1.6, "W_to_that_A": 3.69, "host_atoms_well_off_their_sites": 2, "over_the_lowest_form_eV": {"r²SCAN": 1.36}}, {"form": "J", "W": {"height_A": 1.49, "neighbours_A": {"Si": [2.44, 2.45, 2.46, 2.48, 2.49, 2.53], "Ni": [2.54, 2.74, 2.85]}, "next_atom_beyond_those_A": 3.08, "Voronoi_volume_A3": 13.7, "from_the_nearest_Ni_site_A": 0.26, "Bader_charge_e": 0.22}, "emptiest_Ni_site_before_it_was_emptied": {"height_A": 0.34, "neighbours_A": {"Si": [2.26, 2.31, 2.32, 2.38, 2.42], "Ni": [2.54, 2.58, 2.65, 2.78, 2.82]}, "next_atom_beyond_those_A": 3.23, "Voronoi_volume_A3": 12.2}, "nearest_atom_to_that_site_now_A": 1.67, "W_to_that_A": 4.01, "host_atoms_well_off_their_sites": 3, "over_the_lowest_form_eV": {"r²SCAN": 1.47}}], "main_hops": [{"hop": 1, "between_forms": ["E", "D"], "atoms_that_move_A": [["Ni", 2.86], ["W", 1.07], ["Si", 1.02]], "W_at_the_top": {"height_A": 0.07, "neighbours_A": {"Si": [2.42, 2.57, 2.63, 2.64, 2.7, 2.82], "Ni": [2.56, 2.73, 2.76, 2.78, 2.92, 2.93]}, "next_atom_beyond_those_A": 3.13, "Voronoi_volume_A3": 14.4, "Bader_charge_e": 0.54}, "top_over_its_two_ends_eV": {"r²SCAN": [0.82, 1.14]}, "top_over_the_lowest_form_eV": {"r²SCAN": 1.33}}, {"hop": 2, "between_forms": ["one that isn't listed", "one that isn't listed"], "atoms_that_move_A": [["Ni", 2.52], ["Si", 2.12]], "Ni_at_the_top": {"height_A": 1.69, "neighbours_A": {"Si": [2.3, 2.31, 2.38, 2.39, 2.63], "Ni": [2.66]}, "next_atom_beyond_those_A": 2.95, "Voronoi_volume_A3": 14.7, "Bader_charge_e": -0.19}, "top_over_the_lowest_form_eV": {"r²SCAN": 1.4}}, {"hop": 3, "between_forms": ["one that isn't listed", "B"], "atoms_that_move_A": [["Ni", 2.56]], "Ni_at_the_top": {"height_A": 1.63, "neighbours_A": {"Si": [2.29, 2.32, 2.36, 2.38]}, "next_atom_beyond_those_A": 2.66, "Voronoi_volume_A3": 14.8, "Bader_charge_e": -0.18}, "top": "A saddle that converged only to 0.15 eV/Å.", "top_over_the_lowest_form_eV": {"r²SCAN": 1.41}}, {"hop": 4, "between_forms": ["one that isn't listed", "one that isn't listed"], "atoms_that_move_A": [["Ni", 2.56]], "Ni_at_the_top": {"height_A": 1.55, "neighbours_A": {"Si": [2.29, 2.32, 2.36, 2.41], "Ni": [2.49]}, "next_atom_beyond_those_A": 2.89, "Voronoi_volume_A3": 14.5, "Bader_charge_e": -0.19}, "top": "A saddle that converged only to 0.13 eV/Å.", "top_over_the_lowest_form_eV": {"r²SCAN": 1.45}}, {"hop": 5, "between_forms": ["C", "F"], "atoms_that_move_A": [["Ni", 2.56]], "Ni_at_the_top": {"height_A": 1.62, "neighbours_A": {"Si": [2.27, 2.33, 2.33, 2.37], "Ni": [2.6]}, "next_atom_beyond_those_A": 2.87, "Voronoi_volume_A3": 14.8, "Bader_charge_e": -0.2}, "top": "A saddle that converged only to 0.15 eV/Å.", "top_over_its_two_ends_eV": {"r²SCAN": [1.4, 0.86]}, "top_over_the_lowest_form_eV": {"r²SCAN": 1.46}}, {"hop": 6, "between_forms": ["H", "G"], "atoms_that_move_A": [["W", 2.09], ["Si", 1.19], ["Si", 0.99], ["Ni", 0.9]], "W_at_the_top": {"height_A": 0.71, "neighbours_A": {"Si": [2.49, 2.52, 2.53, 2.57, 2.61], "Ni": [2.61, 2.71, 2.76, 2.94]}, "next_atom_beyond_those_A": 3.22, "Voronoi_volume_A3": 15.2, "Bader_charge_e": 0.44}, "top_over_its_two_ends_eV": {"r²SCAN": [0.47, 0.92]}, "top_over_the_lowest_form_eV": {"r²SCAN": 1.64}}, {"hop": 7, "between_forms": ["B", "one that isn't listed"], "atoms_that_move_A": [["Ni", 3.83]], "Ni_at_the_top": {"height_A": 0.32, "neighbours_A": {"Si": [2.09, 2.14, 2.14], "Ni": [2.29, 2.44, 2.46]}, "next_atom_beyond_those_A": 2.94, "Voronoi_volume_A3": 14.0, "Bader_charge_e": -0.71}, "top_over_the_lowest_form_eV": {"r²SCAN": 1.96}}, {"hop": 8, "between_forms": ["one that isn't listed", "one that isn't listed"], "atoms_that_move_A": [["Ni", 1.73], ["Si", 1.51]], "Ni_at_the_top": {"height_A": 0.26, "neighbours_A": {"Si": [2.32, 2.35, 2.45, 2.61, 2.89], "Ni": [2.56, 2.61, 2.65]}, "next_atom_beyond_those_A": 2.98, "Voronoi_volume_A3": 14.5, "Bader_charge_e": -0.12}, "top": "A saddle that converged only to 0.07 eV/Å.", "top_over_the_lowest_form_eV": {"r²SCAN": 1.96}}, {"hop": 9, "between_forms": ["one that isn't listed", "one that isn't listed"], "atoms_that_move_A": [["Ni", 2.51]], "Ni_at_the_top": {"height_A": 1.24, "neighbours_A": {"Si": [2.14, 2.23]}, "next_atom_beyond_those_A": 2.46, "Voronoi_volume_A3": 13.4, "Bader_charge_e": -0.36}, "top_over_the_lowest_form_eV": {"r²SCAN": 2.01}}, {"hop": 10, "between_forms": ["J", "I"], "atoms_that_move_A": [["Si", 2.25], ["Ni", 1.59], ["Si", 0.97], ["Si", 0.86]], "Si_at_the_top": {"height_A": 1.84, "neighbours_A": {"Ni": [2.14, 2.19, 2.22, 2.41], "Si": [2.55]}, "next_atom_beyond_those_A": 2.82, "Voronoi_volume_A3": 14.2, "Bader_charge_e": 0.71}, "top_over_its_two_ends_eV": {"r²SCAN": [0.59, 0.7]}, "top_over_the_lowest_form_eV": {"r²SCAN": 2.06}}], "lowest_route_along_[010]": {"hops_in_a_repeat": 18, "repeat_A": {"[010]": 6.69, "[-101]": 0.0}, "highest_hop": 5, "migration_barrier_eV": {"r²SCAN": 1.46, "PBEsol": 1.55, "RPBE": 1.33}}, "lowest_route_along_[-101]": {"hops_in_a_repeat": 50, "repeat_A": {"[010]": 0.0, "[-101]": 7.56}, "highest_hop": 10, "migration_barrier_eV": {"r²SCAN": 2.06, "PBEsol": 2.08, "RPBE": 1.81}}}], "result": {"in the perfect crystal": {"migration_barrier_eV": {"r²SCAN": 2.2, "PBEsol": 2.03, "RPBE": 1.97}}, "along [010]": {"migration_barrier_eV": {"r²SCAN": 1.46, "PBEsol": 1.55, "RPBE": 1.33}}, "along [-101]": {"migration_barrier_eV": {"r²SCAN": 2.06, "PBEsol": 2.08, "RPBE": 1.81}}, "segregation_energy_eV_negative_if_bound": {"r²SCAN": -0.8, "PBEsol": -0.75, "RPBE": -0.62}, "easiest_top_over_the_lowest_state_in_the_perfect_crystal_eV": {"r²SCAN": 0.66, "PBEsol": 0.8, "RPBE": 0.71}, "easiest_direction_less_the_perfect_crystal_eV": {"r²SCAN": -0.73, "PBEsol": -0.48, "RPBE": -0.63}, "agreement": "The methods agree on the sign. In r²SCAN, PBEsol and RPBE the migration barrier is lower along the boundary. They span 0.25 eV, or 34% of the largest.", "with_the_segregation_energy_counted": {"about": "That difference plus the segregation energy is the change in the activation energy of the flux that this defect carries, while it's dilute and in equilibrium with the perfect crystal. A strongly bound one soon fills its sites, and then gains less. Another defect may carry more.", "easiest_direction_less_the_perfect_crystal_eV": {"r²SCAN": -1.54, "PBEsol": -1.23, "RPBE": -1.26}, "agreement": "The methods agree on the sign. In r²SCAN, PBEsol and RPBE that flux has a lower activation energy along the boundary. They span 0.31 eV, or 20% of the largest."}, "log10_rates": {"about": "The common logarithm of (kT/h) exp(−E/kT), per second, with that migration barrier as E. The prefactor is assumed, and entropies and correlation are left out, so it may be off by a few powers of ten. It's for a defect that is already there.", "at_100_C": {"easiest direction": {"r²SCAN": -6.8, "PBEsol": -8.0, "RPBE": -5.1, "spread": 2.9}, "perfect crystal": {"r²SCAN": -16.8, "PBEsol": -14.5, "RPBE": -13.7, "spread": 3.1}}, "at_400_C": {"easiest direction": {"r²SCAN": 2.2, "PBEsol": 1.5, "RPBE": 3.2, "spread": 1.7}, "perfect crystal": {"r²SCAN": -3.3, "PBEsol": -2.1, "RPBE": -1.6, "spread": 1.7}}}}, "structures": {"of": "W in place of Ni, with one Ni vacancy, at the boundary, relaxed in r²SCAN", "cell_A": [[6.6893, 7.5588, 0.0], [-6.6893, 7.5588, 0.0], [0.0, 0.0, 26.6576]], "boundary_at_z_A": 13.33, "symbols": "Si Si Si Si Si Si Si Si Si Si Si Si Si Si Si Si Ni Ni Ni Ni Ni Ni Ni Ni Ni Ni Ni Ni Ni Ni Ni Ni Ni Ni Ni Ni Ni Ni Ni Ni Si Si Si Si Si Si Si Si Si Si Si Si Si Si Si Si Si Si Si Si Si Si Si Si Si Si Si Si Si Si Si Si Si Si Si Si Si Si Si Si Si Si Si Si Si Si Si Si Si Si Si Si Si Si Si Si Si Si Si Si Si Si Si Si Si Si Si Si Si Si Si Si Si Si Si Si Si Si Si Si Si Si Si Si Si Si Si Si Si Si Si Si Si Si Si Si Ni Ni Ni Ni Ni Ni Ni Ni Ni Ni Ni Ni Ni Ni Ni Ni Ni Ni Ni Ni Ni Ni Ni Ni Ni Ni Ni Ni Ni Ni Ni Ni Ni Ni Ni Ni Ni Ni Ni Ni Ni Ni Ni Ni Ni Ni Ni Ni Ni Ni Ni Ni Ni Ni Ni Ni Ni Ni Ni Ni Ni Ni Ni Ni Ni Ni Ni Ni Ni Ni Ni Ni Ni Ni Ni Ni Ni Ni Ni Ni Ni Ni Ni Ni Ni Ni W", "lowest_form_A": [[2.51, 5.13, 0.21], [5.85, 4.46, 0.3], [0.84, 1.82, 1.82], [4.18, 1.82, 1.82], [0.84, 5.6, 24.84], [4.18, 5.6, 24.84], [5.85, 0.68, 26.36], [2.51, 1.35, 26.45], [2.51, 12.69, 0.21], [5.85, 12.02, 0.3], [0.84, 9.38, 1.82], [4.18, 9.38, 1.82], [0.84, 13.16, 24.84], [4.18, 13.16, 24.84], [5.85, 8.24, 26.36], [2.51, 8.91, 26.45], [0.57, 6.38, 0.34], [4.44, 6.38, 0.34], [0.96, 4.14, 1.7], [4.05, 4.14, 1.7], [2.51, 0.21, 1.78], [5.85, 0.26, 1.91], [5.85, 4.04, 24.75], [2.51, 3.99, 24.88], [0.96, 0.36, 24.96], [4.05, 0.36, 24.96], [4.44, 2.61, 26.31], [0.57, 2.6, 26.31], [0.57, 13.94, 0.34], [4.44, 13.94, 0.34], [0.96, 11.7, 1.7], [4.05, 11.7, 1.7], [2.51, 7.77, 1.78], [5.85, 7.82, 1.91], [5.85, 11.6, 24.75], [2.51, 11.55, 24.88], [0.96, 7.92, 24.96], [4.05, 7.92, 24.96], [4.44, 10.16, 26.31], [0.57, 10.16, 26.31], [0.83, 6.3, 2.59], [4.18, 6.3, 2.59], [5.85, 4.36, 3.2], [2.51, 4.4, 3.32], [2.5, 1.29, 3.83], [5.86, 1.29, 3.89], [4.18, 5.95, 5.7], [0.84, 5.94, 5.7], [4.19, 2.83, 6.29], [0.86, 2.86, 6.32], [5.85, 0.9, 7.02], [2.52, 0.92, 7.03], [5.83, 5.38, 7.66], [2.54, 5.38, 7.67], [0.87, 2.48, 9.46], [4.2, 2.49, 9.66], [4.18, 6.97, 10.04], [0.85, 6.96, 10.12], [5.88, 5.11, 10.77], [2.5, 5.08, 10.79], [5.86, 1.79, 11.5], [2.51, 1.89, 11.48], [0.78, 7.05, 13.02], [4.18, 6.26, 13.13], [4.32, 1.86, 13.79], [0.84, 3.16, 13.66], [2.55, 5.76, 15.2], [5.84, 5.78, 15.22], [2.49, 1.31, 15.92], [5.86, 1.24, 15.69], [0.86, 3.25, 16.5], [4.2, 3.17, 16.63], [4.18, 6.3, 17.19], [0.86, 6.29, 17.2], [2.53, 1.63, 18.99], [5.85, 1.62, 19.01], [2.51, 4.73, 19.62], [5.86, 4.73, 19.63], [0.83, 6.65, 20.36], [4.18, 6.65, 20.36], [0.84, 2.19, 20.96], [4.18, 2.18, 20.96], [5.85, 5.09, 22.78], [2.51, 5.09, 22.83], [2.51, 0.63, 23.34], [5.85, 0.59, 23.46], [0.83, 2.52, 24.07], [4.18, 2.52, 24.07], [0.83, 13.86, 2.59], [4.18, 13.86, 2.59], [5.86, 11.92, 3.2], [2.5, 11.96, 3.32], [2.51, 8.86, 3.83], [5.85, 8.86, 3.89], [4.18, 13.48, 5.67], [0.83, 13.51, 5.7], [4.18, 10.41, 6.31], [0.81, 10.41, 6.31], [5.86, 8.48, 7.03], [2.51, 8.49, 7.04], [5.86, 12.93, 7.65], [2.48, 12.94, 7.65], [0.8, 10.02, 9.46], [4.18, 10.03, 9.5], [4.17, 14.45, 9.99], [0.84, 14.54, 10.13], [5.88, 12.55, 10.71], [2.46, 12.54, 10.75], [5.87, 9.57, 11.5], [2.47, 9.57, 11.52], [0.86, 14.51, 13.02], [4.19, 13.75, 13.1], [4.21, 10.07, 13.53], [0.87, 10.74, 13.71], [2.49, 13.32, 15.17], [5.85, 13.4, 15.12], [2.51, 8.86, 15.92], [5.86, 8.87, 15.91], [0.79, 10.77, 16.47], [4.2, 10.75, 16.66], [4.17, 13.85, 17.14], [0.83, 13.85, 17.23], [2.48, 9.2, 18.98], [5.86, 9.2, 19.02], [2.49, 12.28, 19.62], [5.86, 12.28, 19.61], [0.84, 14.21, 20.36], [4.19, 14.2, 20.36], [0.83, 9.75, 20.95], [4.18, 9.74, 20.97], [5.85, 12.64, 22.77], [2.51, 12.64, 22.83], [2.5, 8.18, 23.34], [5.85, 8.15, 23.46], [0.83, 10.08, 24.07], [4.18, 10.08, 24.07], [0.83, 2.86, 4.04], [4.18, 2.86, 4.03], [2.51, 6.6, 4.14], [5.85, 6.57, 4.14], [4.17, 0.63, 5.45], [0.84, 0.65, 5.47], [5.85, 4.36, 5.51], [2.52, 4.36, 5.55], [4.18, 6.98, 7.81], [0.84, 6.97, 7.82], [5.81, 3.11, 7.89], [2.56, 3.12, 7.9], [0.88, 4.75, 9.19], [4.19, 4.73, 9.28], [5.83, 0.88, 9.28], [2.54, 0.9, 9.3], [0.89, 3.54, 11.44], [5.74, 7.26, 11.63], [2.62, 7.26, 11.64], [2.17, 5.07, 13.04], [6.22, 5.08, 13.08], [2.16, 1.19, 13.66], [5.67, 3.45, 14.94], [2.71, 3.44, 14.94], [4.19, 7.38, 15.12], [0.88, 7.35, 15.22], [5.85, 4.71, 17.35], [2.52, 4.71, 17.35], [4.22, 0.98, 17.43], [0.84, 1.03, 17.47], [2.5, 6.94, 18.79], [5.85, 6.94, 18.8], [0.85, 3.22, 18.82], [4.19, 3.22, 18.86], [2.51, 0.6, 21.11], [5.85, 0.6, 21.15], [0.84, 4.44, 21.19], [4.18, 4.45, 21.2], [5.85, 2.8, 22.51], [2.51, 2.84, 22.52], [0.83, 6.65, 22.63], [4.18, 6.65, 22.63], [0.83, 10.42, 4.04], [4.18, 10.42, 4.03], [2.5, 14.16, 4.14], [5.86, 14.12, 4.14], [4.18, 8.21, 5.46], [0.84, 8.2, 5.46], [5.86, 11.91, 5.51], [2.49, 11.91, 5.55], [4.17, 14.51, 7.77], [0.83, 14.53, 7.83], [5.86, 10.68, 7.88], [2.49, 10.68, 7.88], [0.81, 12.3, 9.21], [4.16, 12.27, 9.18], [5.87, 8.49, 9.31], [2.49, 8.49, 9.31], [0.7, 11.03, 11.5], [4.18, 11.15, 11.53], [5.74, 14.7, 11.57], [2.64, 14.73, 11.61], [2.24, 12.54, 12.99], [6.14, 12.57, 12.98], [6.13, 8.79, 13.67], [2.29, 8.8, 13.68], [5.73, 11.05, 15.04], [2.67, 11.02, 15.04], [4.1, 14.97, 15.08], [0.82, 14.89, 15.25], [5.87, 12.31, 17.34], [2.49, 12.28, 17.35], [4.19, 8.54, 17.46], [0.78, 8.59, 17.42], [2.52, 14.49, 18.78], [5.85, 14.48, 18.77], [0.81, 10.77, 18.8], [4.17, 10.78, 18.88], [2.5, 8.16, 21.11], [5.86, 8.16, 21.15], [0.84, 12.0, 21.2], [4.17, 12.0, 21.19], [5.86, 10.36, 22.52], [2.5, 10.39, 22.52], [0.83, 14.21, 22.63], [4.18, 14.2, 22.62], [4.27, 3.65, 12.02]], "top_of_the_easiest_route_A": [[2.51, 5.13, 0.21], [5.85, 4.46, 0.3], [0.84, 1.82, 1.82], [4.18, 1.82, 1.82], [0.84, 5.6, 24.84], [4.18, 5.6, 24.84], [5.85, 0.68, 26.36], [2.51, 1.35, 26.45], [2.51, 12.69, 0.21], [5.85, 12.02, 0.3], [0.84, 9.38, 1.82], [4.18, 9.38, 1.82], [0.84, 13.16, 24.84], [4.18, 13.16, 24.84], [5.85, 8.24, 26.36], [2.51, 8.91, 26.45], [0.57, 6.38, 0.34], [4.44, 6.38, 0.34], [0.96, 4.14, 1.7], [4.05, 4.14, 1.7], [2.51, 0.21, 1.78], [5.85, 0.26, 1.91], [5.85, 4.04, 24.75], [2.51, 3.99, 24.88], [0.96, 0.36, 24.96], [4.05, 0.36, 24.96], [4.44, 2.61, 26.31], [0.57, 2.6, 26.31], [0.57, 13.94, 0.34], [4.44, 13.94, 0.34], [0.96, 11.7, 1.7], [4.05, 11.7, 1.7], [2.51, 7.77, 1.78], [5.85, 7.82, 1.91], [5.85, 11.6, 24.75], [2.51, 11.55, 24.88], [0.96, 7.92, 24.96], [4.05, 7.92, 24.96], [4.44, 10.16, 26.31], [0.57, 10.16, 26.31], [0.83, 6.31, 2.58], [4.18, 6.31, 2.58], [5.85, 4.38, 3.19], [2.51, 4.42, 3.31], [2.5, 1.33, 3.82], [5.85, 1.33, 3.87], [4.18, 6.0, 5.68], [0.83, 5.98, 5.66], [4.18, 2.92, 6.28], [0.83, 2.91, 6.28], [5.85, 1.0, 6.99], [2.52, 1.0, 7.02], [5.86, 5.48, 7.62], [2.51, 5.46, 7.64], [0.84, 2.57, 9.48], [4.22, 2.61, 9.44], [4.11, 7.09, 10.09], [0.83, 7.01, 9.93], [5.89, 5.21, 10.74], [2.52, 5.12, 10.75], [5.88, 2.06, 11.49], [2.56, 2.15, 11.48], [0.85, 6.29, 13.14], [4.06, 7.06, 12.89], [4.22, 3.13, 13.61], [0.85, 2.54, 13.5], [2.52, 5.65, 15.2], [5.98, 5.61, 15.54], [2.45, 1.06, 15.9], [5.84, 1.13, 15.92], [0.83, 3.04, 16.62], [4.14, 3.04, 16.58], [4.16, 6.16, 17.24], [0.86, 6.18, 17.21], [2.5, 1.55, 19.03], [5.84, 1.55, 19.02], [2.51, 4.65, 19.64], [5.85, 4.64, 19.71], [0.84, 6.59, 20.37], [4.19, 6.58, 20.38], [0.84, 2.12, 20.99], [4.17, 2.12, 20.99], [5.86, 5.06, 22.77], [2.5, 5.07, 22.83], [2.51, 0.61, 23.35], [5.85, 0.57, 23.47], [0.83, 2.52, 24.07], [4.18, 2.52, 24.07], [0.83, 13.87, 2.58], [4.18, 13.87, 2.58], [5.85, 11.94, 3.18], [2.51, 11.98, 3.31], [2.51, 8.88, 3.82], [5.85, 8.88, 3.87], [4.18, 13.56, 5.69], [0.84, 13.56, 5.67], [4.19, 10.47, 6.28], [0.83, 10.47, 6.27], [5.85, 8.55, 7.02], [2.51, 8.56, 7.0], [5.84, 13.0, 7.63], [2.52, 13.04, 7.65], [0.83, 10.16, 9.44], [4.15, 10.15, 9.43], [4.25, 14.65, 10.11], [0.86, 14.65, 10.0], [5.84, 12.68, 10.75], [2.47, 12.79, 10.88], [5.82, 9.67, 11.48], [2.43, 9.64, 11.5], [0.94, 14.68, 13.18], [4.25, 14.69, 12.83], [4.19, 10.37, 13.5], [0.75, 10.39, 13.5], [3.57, 12.7, 14.13], [5.89, 13.22, 15.24], [2.54, 8.7, 15.9], [5.85, 8.72, 15.91], [0.88, 10.65, 16.66], [4.2, 10.65, 16.59], [4.19, 13.73, 17.21], [0.92, 13.77, 17.19], [2.51, 9.13, 19.02], [5.84, 9.1, 19.04], [2.5, 12.2, 19.63], [5.85, 12.21, 19.65], [0.84, 14.13, 20.38], [4.19, 14.15, 20.36], [0.84, 9.67, 20.99], [4.19, 9.68, 20.98], [5.85, 12.62, 22.77], [2.51, 12.62, 22.84], [2.51, 8.16, 23.35], [5.85, 8.13, 23.47], [0.83, 10.07, 24.07], [4.18, 10.08, 24.08], [0.83, 2.89, 4.01], [4.18, 2.89, 4.01], [2.51, 6.63, 4.12], [5.85, 6.6, 4.13], [4.17, 0.7, 5.44], [0.84, 0.7, 5.44], [5.86, 4.42, 5.49], [2.51, 4.41, 5.53], [4.17, 7.06, 7.79], [0.82, 7.04, 7.73], [5.86, 3.22, 7.83], [2.51, 3.2, 7.86], [0.83, 4.81, 9.18], [4.2, 4.88, 9.18], [5.86, 1.02, 9.26], [2.54, 1.06, 9.27], [0.83, 3.67, 11.54], [4.26, 3.68, 11.42], [5.89, 7.39, 11.5], [2.28, 7.33, 11.57], [2.8, 5.0, 13.01], [5.69, 1.21, 13.68], [2.72, 1.17, 13.64], [5.91, 3.33, 15.14], [2.4, 3.32, 15.04], [4.3, 7.14, 15.17], [0.83, 7.25, 15.18], [5.79, 4.55, 17.49], [2.51, 4.58, 17.37], [4.18, 0.87, 17.47], [0.82, 0.89, 17.48], [2.51, 6.86, 18.81], [5.86, 6.84, 18.82], [0.83, 3.13, 18.88], [4.15, 3.12, 18.88], [2.5, 0.53, 21.13], [5.85, 0.54, 21.17], [0.84, 4.39, 21.21], [4.16, 4.39, 21.23], [5.85, 2.77, 22.52], [2.5, 2.81, 22.53], [0.82, 6.63, 22.64], [4.19, 6.62, 22.64], [0.83, 10.45, 4.01], [4.19, 10.45, 4.01], [2.51, 14.19, 4.12], [5.85, 14.16, 4.13], [4.18, 8.26, 5.44], [0.84, 8.26, 5.44], [5.85, 11.97, 5.49], [2.51, 11.98, 5.54], [4.2, 14.61, 7.81], [0.84, 14.62, 7.76], [5.85, 10.76, 7.86], [2.5, 10.77, 7.85], [0.85, 12.43, 9.17], [4.15, 12.44, 9.22], [5.83, 8.6, 9.28], [2.49, 8.58, 9.25], [0.81, 11.26, 11.45], [4.1, 11.21, 11.42], [6.1, 14.88, 11.6], [2.48, 14.99, 11.5], [5.58, 12.52, 13.01], [5.73, 8.66, 13.63], [2.57, 8.73, 13.66], [5.93, 10.9, 15.03], [2.49, 10.89, 15.06], [4.11, 14.73, 15.16], [1.54, 13.31, 14.95], [5.88, 12.17, 17.38], [2.54, 12.18, 17.4], [4.17, 8.44, 17.47], [0.86, 8.44, 17.48], [2.5, 14.41, 18.8], [5.86, 14.4, 18.8], [0.82, 10.68, 18.89], [4.2, 10.7, 18.86], [2.52, 8.1, 21.13], [5.86, 8.1, 21.18], [0.86, 11.94, 21.23], [4.17, 11.95, 21.21], [5.85, 10.33, 22.52], [2.51, 10.36, 22.53], [0.84, 14.18, 22.64], [4.18, 14.18, 22.63], [5.77, 5.26, 13.2]]}, "run_times": ["search for forms and paths on the learned potential PET-MAD, 3 runs (223 atoms): 68 to 12,408 s each on 16 vCPUs (AMD EPYC 9755, Intel Xeon).", "r²SCAN relaxations of forms, paths and saddles in the DFT code, 28 runs (223 atoms): 15 to 252 s each on one H100.", "force constants on the learned potential PET-MAD, from which DFT's optimiser starts, 23 runs (223 atoms): 66 to 632 s each on 8 vCPUs (AMD EPYC, AMD EPYC 9755, Intel Xeon).", "search for forms and paths on the learned potential PET-MAD, 19 runs (95 to 223 atoms): 2 to 3,849 s each on 8 vCPUs (AMD EPYC, AMD EPYC 9755, Intel Xeon).", "r²SCAN single point, with a search for lower electronic states, in the DFT code, 20 runs (223 atoms): 57 to 100 s each on one H100.", "PBEsol stresses of the perfect crystal, for its lattice, in the DFT code (8 atoms): 54 s on 16 vCPUs (AMD EPYC).", "PBEsol single point, with a search for lower electronic states, in the DFT code, 6 runs (223 atoms): 28 to 40 s each on one H100.", "RPBE stresses of the perfect crystal, for its lattice, in the DFT code (8 atoms): 49 s on 16 vCPUs (AMD EPYC).", "RPBE single point, with a search for lower electronic states, in the DFT code, 6 runs (223 atoms): 31 to 43 s each on one H100.", "r²SCAN single point, with a search for lower electronic states, in the DFT code (224 atoms): 55 s on one H200.", "PBEsol single point, with a search for lower electronic states, in the DFT code (224 atoms): 27 s on one H200.", "RPBE single point, with a search for lower electronic states, in the DFT code (224 atoms): 39 s on one H200.", "r²SCAN relaxations of forms, paths and saddles in the DFT code, 8 runs (95 atoms): 202 to 591 s each on 8 vCPUs (AMD EPYC 9755).", "r²SCAN single point, with a search for lower electronic states, in the DFT code, 6 runs (95 to 96 atoms): 413 to 662 s each on 8 vCPUs (AMD EPYC, AMD EPYC 9755).", "PBEsol single point, with a search for lower electronic states, in the DFT code, 4 runs (95 to 96 atoms): 172 to 274 s each on 8 vCPUs (AMD EPYC, AMD EPYC 9755).", "RPBE single point, with a search for lower electronic states, in the DFT code, 4 runs (95 to 96 atoms): 156 to 238 s each on 8 vCPUs (AMD EPYC, AMD EPYC 9755)."]}